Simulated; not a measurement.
{"step": "SiF2I2* → SiFI2* + F*", "face": "CoSi₂(111)", "about": "Part of a network of reactions for the thermal atomic layer deposition of CoSi2 on itself. The slab was cut from the crystal at rev-vdW-DF2's lattice (a = 5.349 Å), and is 10.7 Å thick, with its lowest 50% of atoms held and Si outermost. In rev-vdW-DF2 it had the lowest surface energy of 18 endings of 9 low-index faces that aren't polar, each in its smallest cell, at chemical potentials midway between those of the film's equilibria with its two neighbouring solids. In rev-vdW-DF2's tests of this slab with Cl, CO and an adatom, a finer k-mesh than the energies' moved an energy of adsorption by up to 0.02 eV (1.6%), a wider cell (where the site was the same) by 0.01 eV (1.2%), and more held layers by 0.09 eV (7.5%), where the percentages are of those energies' mean size.", "method": "Plane-wave PAW DFT in our DFT code. rev-vdW-DF2 made the structures and vibrations, from starts that learned potentials proposed, and r²SCAN+rVV10, optB88-vdW and RPBE are single points on those structures. optB88-vdW is close kin to rev-vdW-DF2, so their agreement shows little, and RPBE has no dispersion, so it binds large fragments too weakly. A star marks what is adsorbed. Each fragment is alone in its cell on a clean face, where a film that grows is crowded and rough. Energies are electronic, with no zero-point energy unless they say so. The slab is Co36Si72, with its lowest 54 atoms held, in a cell of 1.12 nm² by 30 Å, with a dipole correction. Its k-mesh is 2×2 shifted for structures and 3×3 shifted for energies, which are extrapolated from a Gaussian smearing of 0.2 eV. Each energy had a search for lower electronic states. rev-vdW-DF2's also tested for a magnet, and the other methods have spin only where it found one. Wavenumbers are with the slab held still, so by the reduced mass the stretch of a bond to one of its atoms is too low, by up to about half where that atom is much the lighter. Reactants and products are each at their lowest found, and apart, from runs that aren't among those timed here. For a metal complex that any cycle doses, a whole silane, H2, O2, O3 and N2O, that is only among the forms in which it lands from the gas. Free molecules and solids were relaxed in rev-vdW-DF2 too, in cells and meshes of their own, and each method has one cutoff for them and the slab. Atoms count as bonded within 1.22 times the sum of their covalent radii plus 0.1 Å, and hollows of different stacking aren't told apart.", "search": "The learned potential PET-MAD began 36 scans and 80 guesses with the bonds half made, and refined the lowest. Another learned potential climbed from 32 copies of the lowest tops. DFT tried 2 of the lowest paths, and a lower one may exist. Moves between sites and conformers are taken to be faster than the step. One calculator jumped between all these structures, which is the likely cause of any warning on its trajectory's energy.", "known_errors": ["Against 15 barriers of small molecules on Ru, Rh, Ir and NiAl, derived from measurements (three are those of functionals that match molecular beams, one of them RPBE), the mean absolute error was 0.41 eV (46% of the mean size) in rev-vdW-DF2, 0.50 (55%) in r²SCAN+rVV10, 0.35 (39%) in optB88-vdW and 0.16 (18%) in RPBE. On average rev-vdW-DF2 put the 7 from the gas 0.56 eV (77%) too low, the 5 splittings on the surface 0.29 eV (31%) too low and the 3 recombinations 0.28 eV (22%) too high. In rev-vdW-DF2, 29 differences between them of over 0.2 eV (0.87 on average) were 58% off, and 86% had the right sign. So rev-vdW-DF2 missed our pass mark (0.2 eV and 25%, with differences under 50% off and 85% right in sign). RPBE met it. Trends between faces are barely tested. No measured case had a halogen, a precursor or a large ligand, or was on Mo or a silicide.", "A random 162 steps were searched again on PET-MAD alone, about three times as hard and from another seed. In rev-vdW-DF2 its top was over 0.1 eV lower (about 14% of a typical barrier) in 24, and that much higher in 11. Only 10 of the lower ones were converged saddles that lead to the products, and those were at most 0.5 eV lower.", "As a test of the program alone, VASP made r²SCAN+rVV10 single points on the same structures for 1099 steps of smaller fragments without spin. Its barriers differed from our DFT code's by a mean 0.004 eV (0.6% of their mean size), and by at most 0.03."], "outcome": "On the lowest proposed path DFT couldn't converge this step's saddle, so the barrier is only an estimate, which may be too high or too low. The top is no stationary point: DFT relaxed it with its reacting coordinates held where PET-MAD's path was highest, and with springs on any other bond within the adsorbate that was about to part. Its distances from the slab were held too, as a first relaxation slid away from that point or was otherwise unsound. ", "reaction_energy_eV": {"rev-vdW-DF2": -0.66, "r²SCAN+rVV10": -0.79, "optB88-vdW": -0.54, "RPBE": -0.33, "range": "0.46 eV, 79% of their mean size (0.25 eV without RPBE)", "signs": "agree"}, "in_rev-vdW-DF2": {"apart": {"SiF2I2*": "no bond to the slab", "F*": "F to 1 Si", "SiFI2*": "Si to 1 Co and 2 Si; I to 1 Si"}, "at_the_top": {"bonds_to_the_slab_Å": "none, and the nearest contact is 2.40 Å", "own_bonds_Å": {"F1–Si2": 1.59, "Si2–F3": 1.69, "Si2–I4": 2.43, "Si2–I5": 2.44}, "bader_charge_e": -0.11, "bader_charges_e": {"F1": -0.85, "Si2": 2.46, "F3": -0.88, "I4": -0.43, "I5": -0.41}, "work_function_eV": {"clean": 5.15, "with_it": 5.0}, "largest_move_of_a_slab_atom_Å": 0.14, "wavenumbers_cm-1": "74i 6 13 20 42 46 78 138 143 198 215 381 436 613 860", "structure_Å": "F1 0.00 0.00 4.24; Si2 -0.60 0.76 2.97; F3 0.03 -0.28 1.80; I4 -3.01 0.57 3.19; I5 0.27 3.03 3.22"}}, "notes": ["SiF2I2* is taken as it lands from the gas, with no full bond from its Si to the slab. A form with one may be much lower, and may be the one in which it lands on another face.", "In RPBE the reactant lies above the free molecule at this structure, so that method's rates here mean little."], "run_times": ["a search for a fragment's poses with the learned potential PET-MAD (113 atoms): 588 s on 16 vCPUs (Intel Xeon).", "a search for a step's saddles with the learned potential PET-MAD (113 atoms): 5,857 s on 16 vCPUs (Intel Xeon).", "rev-vdW-DF2 search for a saddle and its ends in our DFT code, with the learned potential PET-MAD choosing the steps (113 atoms): 6,802 s on 16 vCPUs (AMD EPYC).", "rev-vdW-DF2 relaxation of a slab in our DFT code (108 atoms): 32 s on 16 vCPUs (AMD EPYC).", "rev-vdW-DF2 single point on a slab in our DFT code, with a search for lower electronic states, 3 runs (108 to 113 atoms): 27 to 418 s each on 16 vCPUs (AMD EPYC).", "r²SCAN+rVV10 single point on a slab in our DFT code, with a search for lower electronic states, 2 runs (108 to 113 atoms): 159 to 472 s each on 16 vCPUs (AMD EPYC, Intel Xeon).", "optB88-vdW single point on a slab in our DFT code, with a search for lower electronic states, 2 runs (108 to 113 atoms): 43 to 130 s each on 16 vCPUs (AMD EPYC, Intel Xeon).", "RPBE single point on a slab in our DFT code, with a search for lower electronic states, 2 runs (108 to 113 atoms): 38 to 62 s each on 16 vCPUs (AMD EPYC, Intel Xeon).", "searches for saddles and their ends with a learned potential, and not DFT (113 atoms): 19 s on one shared H100.", "rev-vdW-DF2 relaxation of a held top in our DFT code, with the learned potential PET-MAD choosing the steps (113 atoms): 113 s on 16 vCPUs (AMD EPYC).", "rev-vdW-DF2 force constants of an adsorbate by finite differences in our DFT code (113 atoms): 507 s on 16 vCPUs (AMD EPYC)."]}